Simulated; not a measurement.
{"formula": "Y8GeSb5", "space_group": "I-4", "property": "plasma frequency and Fermi velocity", "method": {"name": "r²SCAN+rVV10", "program": "The DFT code and BoltzTraP2 26.3.1", "known_error": "In our tests on 28 metals, its plasma frequencies missed the measured ones by 13% in the median and were mostly too high, most of all in the magnets Fe and FeSn, at 1.7 and 2.6 times the measured."}, "notes": ["BoltzTraP2 interpolated the bands from 216 irreducible k-points. The sums over the Fermi surface are at 300 K, without spin–orbit coupling. The plasma frequency is Drude's, unscreened. All electrons are taken to have one mean free path λ, which isn't calculated. Correlations that make electrons heavier are left out.", "These are the figures of the magnetic order that is given, and can change much with that order."], "caution": "The crystal's structure or ground state is in some doubt; see the notes after the results.", "values": {"plasma_frequency_eV": 1.63, "rms_fermi_velocity_1e5_m_per_s": 2.12, "resistivity_times_mean_free_path_1e-16_ohm_m2": 43.7, "lowest_plasma_frequency_eV": 1.54, "highest_plasma_frequency_eV": 1.67, "resistivity_times_mean_free_path_along_best_axis_1e-16_ohm_m2": 42.1, "resistivity_times_mean_free_path_along_worst_axis_1e-16_ohm_m2": 47.1, "spin_polarisation_of_current_percent": 75}, "structure": {"cell": {"a": 9.087, "c": 9.22}, "sites": [["Y", "8g", 0.071, 0.1769, 0.2988], ["Y", "8g", 0.0717, 0.3081, 0.9489], ["Ge", "2a", 0, 0, 0], ["Sb", "2c", 0, 0.5, 0.25], ["Sb", "8g", 0.1203, 0.2518, 0.6229]], "relaxed_in": "r²SCAN+rVV10", "starting_structure": "a calculated one from the Alexandria database"}, "ground_state": {"method": "r²SCAN+rVV10", "program": "dft", "energy_above_hull_meV_per_atom": 42, "magnetic_order": "ferromagnetic"}, "notes_on_the_results": {"notes": ["The plasma frequency is 1.67 eV in the ab plane and 1.54 along c, with a root mean square of 1.63.", "The resistivity times λ is 42.1 × 10⁻¹⁶ Ω m² in the ab plane and 47.1 along c, with a harmonic mean of 43.7.", "The mean plasma frequency is 1.53 eV for the majority spin and 0.57 eV for the minority spin, which add in squares. In these sums the two spins have 0.41 and 0.21 states per eV and atom, with root-mean-square velocities of 2.44 and 1.27 × 10⁵ m/s. With one relaxation time, the current's spin polarisation is 75%, in favour of the majority spin.", "The remaining notes are on the crystal's structure and ground state.", "DFT often gives a metal weak moments that the real one lacks, so this one's may not be real."]}, "run_times": {"this_property": ["r²SCAN+rVV10 single point with band energies, 5 runs (14 atoms, 256 k-points, spin-polarised): from 46 s (bands at 32 k-points) to 2.0 min (bands at 320 k-points) on 16 vCPUs, summing to 7.0 min.", "BoltzTraP2, band interpolation and Boltzmann transport, 3 runs (14 atoms, 14 bands): from 4 s (32 irreducible k-points) to 6 s (216 irreducible k-points) on 4 vCPUs (Intel Xeon), summing to 15 s.", "Together these used 1.9 vCPU-hours."]}}